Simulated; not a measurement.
{"formula": "Li3Sc3RhO8", "space_group": "R-3m", "property": "refractive index and optical absorption", "method": {"name": "r²SCAN by independent particles, moved to HSE06's gap, without excitons, local fields, phonons or spin–orbit coupling", "program": "dft", "known_error": "We have no test on magnets, and in our tests on 54 other crystals with direct gaps over 1.2 eV, it missed the refractive index measured below the gap by 3% on average."}, "notes": ["The onsets share the error of HSE06's gap. In our one test on a magnet of a 4d or 5d metal HSE06's gap was about 2 eV wider than the measured one, and in 44 magnetic insulators of 3d metals it missed by 0.7 eV on average.", "The remaining notes are on the crystal's structure and ground state.", "r²SCAN can choose the wrong magnetic order, or give one to a crystal that really has none."], "caution": "Some of these results are doubtful; see the notes after them.", "structure": {"cell": {"a": 6.155, "c": 14.548}, "sites": [["Li", "9d", 0.5, 0, 0.5], ["Sc", "9e", 0.5, 0, 0], ["Rh", "3a", 0, 0, 0], ["O", "6c", 0, 0, 0.2582], ["O", "18h", 0.1588, 0.8412, 0.0755]], "relaxed_in": "r²SCAN", "starting_structure": "a calculated one from the Alexandria database"}, "values": {"refractive_index_at_long_wavelengths": 2.12, "electronic_permittivity": 4.49, "refractive_index_at_589_nm": 1.82, "refractive_index_at_589_nm_by_polarisation": {"across c": 1.88, "along c": 1.71}, "birefringence_at_long_wavelengths": 0.195, "birefringence_at_589_nm": 0.797, "abbe_number": null, "onset_of_direct_absorption_at_1_per_μm_eV": 1.83, "onset_above_band_gap_eV": 0.08, "onset_of_direct_absorption_at_10_per_μm_eV": 1.95, "direct_absorption_at_589_nm_per_μm": 7.6, "efficiency_of_an_ideal_solar_cell_0.5_μm_thick_by_direct_absorption_percent": 19.2}, "ground_state": {"method": "r²SCAN", "program": "dft", "energy_above_hull_meV_per_atom": 74, "magnetic_order": "antiferromagnetic", "kind_of_order_is_decided_in_this_method": false}, "notes_on_the_results": {"notes": ["Every transition is moved up by 1.50 eV, which makes the least direct gap 1.82 eV, as in HSE06. The band gap in HSE06 is 1.75 eV, and without phonons nothing is absorbed between the two.", "The transition across r²SCAN's least direct gap is forbidden or nearly so: its Kane energy 2|p|²/m is under 0.01 eV. No transition at that point up to 3.0 eV higher has a mean Kane energy of 1 eV.", "Some polarisation reaches 1 per μm at 1.82 eV, and at 1.91 eV all of them do, a spread of 0.09 eV. By axis, it is first reached at 1.83 eV across c and 1.86 eV along c.", "Up to 9 eV, the mean ε₂, smoothed by 0.1 eV, has 5 peaks, of which the lowest in energy and the most prominent are 1.9 at 2.0 eV, 1.4 at 4.0 eV, 1.0 at 4.4 eV and 5.9 at 6.8 eV.", "Light of 589 nm lies above the direct gap, so the index there is the real part of a complex one, which we haven't tested and which can change fast with the wavelength. The mean index doesn't rise from 656 nm to 486, where it is 2.58 and 1.97, so it has no Abbe number.", "The mean indices, the absorption, its onsets and the efficiency are from n and k averaged over the three principal polarisations, whose permittivities are the eigenvalues of the complex tensor. The electronic permittivity is the mean of those eigenvalues in the static limit, and so needn't be the mean index squared. At 589 nm the three polarisations have indices of 1.51, 1.64 and 2.30, and coefficients 4πk/λ of 13, 9.2 and 0.12 per μm. The calculated state has less symmetry than the space group, so the principal polarisations aren't those that the space group singles out, and this spectrum is that of one domain. A figure across c is from ε averaged over that plane. The onsets that are given for single polarisations are for linear ones, which needn't be these. Where the polarisations differ much, a real film or powder can be far from their mean, depending on its grains' size and orientation.", "Sunlight (AM1.5G) offers 21.0 mA/cm² above the band gap of 1.75 eV, of which a film 500 nm thick on a mirror, with no reflection at its front, absorbs 14.5 by direct transitions. With only the radiative loss of a perfect absorber with that gap, a film's efficiency would be 19.2%. That is as uncertain as the absorption near the edge.", "The shift exceeds the gap that it corrects, so the strength of the absorption near the edge is uncertain. Where that absorption is strong, the index is uncertain too, even at long wavelengths. In a magnet one shift for all transitions is crude, and those within an ion's own shell, which colour many such crystals, are missing.", "The order of its spins splits polarisations that the given structure makes alike, so the spread of the onsets is unsure, and the birefringence may owe something to that order.", "HSE06 can hold up moments and open a false gap in a compound of a 4d or 5d metal that is really a metal, as many ruthenates and molybdates are.", "The remaining notes are on the crystal's structure and ground state.", "The magnetic order is undecided, since the lowest states are too close to rank with confidence.", "The gap depends on the order: in r²SCAN and on the same k-points, another state, with a net moment of 1.0 μB per formula unit, has no gap.", "Without a U, the gap in r²SCAN of a compound with moments on an open d shell can be several times too narrow.", "The ground state leaves out spin–orbit coupling, which is strong on Rh, and can change or remove the moments, and with them the order and any gap."]}, "run_times": {"this_property": ["HSE06 single point with band energies (30 atoms, 24 k-points, bands at 4 k-points, spin-polarised): 2.3 min on 16 vCPUs (Intel Xeon).", "r²SCAN single point with independent-particle optics (30 atoms, 256 k-points, 223 bands, k·p interpolation between the k-points, spin-polarised): 4.7 min on 16 vCPUs (Intel Xeon).", "r²SCAN single point with independent-particle optics, with its SCF unconverged, 2 runs (30 atoms, 256 k-points, 1 k-point for the optics, 74 empty bands, spin-polarised): 5.1 to 12 min each on 16 vCPUs (Intel Xeon).", "r²SCAN single point with independent-particle optics (30 atoms, 256 k-points, 1 k-point for the optics, 74 empty bands, spin-polarised): 8.0 min on 32 vCPUs (Intel Xeon).", "Together these used 11 vCPU-hours."]}}